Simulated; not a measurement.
{"fragment": "CH3CHI", "formula": "C2H4I", "covered_by": "I*, 5 in the cell, or 4.8 a nm²", "face": "Ir(111)", "about": "Part of a network of reactions for the thermal atomic layer deposition of Ir on itself. The slab was cut from the crystal at rev-vdW-DF2's lattice (a = 3.859 Å), and is 11.1 Å thick, with its lowest 67% of atoms held. In rev-vdW-DF2's tests of this slab with Cl, CO and an adatom, a finer k-mesh than the energies' moved an energy of adsorption by up to 0.02 eV (1.0%), a wider cell (where the site was the same) by 0.05 eV (2.3%), and more held layers by 0.06 eV (2.9%), where the percentages are of those energies' mean size.", "method": "Plane-wave PAW DFT in our DFT code. rev-vdW-DF2 made the structures and vibrations, from starts that learned potentials proposed, and r²SCAN+rVV10, optB88-vdW and RPBE are single points on those structures. optB88-vdW is close kin to rev-vdW-DF2, so their agreement shows little. RPBE has no dispersion, so it binds large fragments too weakly, to the slab and to each other. A star marks what is adsorbed. Energies are electronic, with no zero-point energy unless they say so. PET-MAD ran with D3 dispersion. The slab is Ir96, with its lowest 64 atoms held, in a cell of 1.03 nm² by 27.5 Å, with a dipole correction. Its k-mesh is 2×2 shifted for structures and 3×3 shifted for energies, which are extrapolated from a Gaussian smearing of 0.2 eV. Each energy had a search for lower electronic states. rev-vdW-DF2's also tested for a magnet, and the other methods have spin only where it found one. In a bond or a structure the slab's atoms are marked (s) and the layer's (l), and z is from the slab's highest atom under the layer alone. Atoms count as bonded within 1.22 times the sum of their covalent radii plus 0.1 Å, and hollows of different stacking aren't told apart. Wavenumbers are with the slab held still, so by the reduced mass the stretch of a bond to one of its atoms is too low, by up to about half where that atom is much the lighter. The layer is held still too, so the stretch of a heavy atom's bond to one of its light atoms can be several times too low. The layer's copies are spectators, and whatever the equation names is added to them. Every structure has that same count, which stay whole on the slab but are arranged anew, and its energy is taken against the layer alone, as its own search arranged it, which needn't be the lowest way. What is added can squeeze the spectators into the rest of a small cell, which can cost more than on a wide face at this coverage. Only a metal atom that is added, bare or in a complex, may bond to spectators, and not if one of its ligands is their like. Any other bond to one counts as another species, and so as another step. Whether such a layer would form, or last at a process's temperature, isn't tested here.", "the_layer_alone_in_rev-vdW-DF2": {"copies_by_their_bonds": {"I to 3 Ir": 4, "I to 2 Ir": 1}}, "known_errors": ["Against 9 binding energies of H, O and small molecules on Ru, Rh and Ir, derived from measurements, the mean absolute error was 0.33 eV (29% of the mean size) in rev-vdW-DF2, 0.49 (43%) in r²SCAN+rVV10, 0.33 (29%) in optB88-vdW and 0.29 (25%) in RPBE. In rev-vdW-DF2, all of them were too strong. RPBE's error is mostly that of NH₃ and two alkanes, which it binds too weakly or not at all. In rev-vdW-DF2, 7 differences between them of over 0.2 eV (0.61 on average) were 25% off, and 100% had the right sign. So rev-vdW-DF2 missed our pass mark (0.2 eV and 25%, with differences under 50% off and 85% right in sign). Trends between faces are barely tested. No measured case had a halogen, a precursor or a large ligand, or was on Mo or a compound.", "That check is of clean faces. Among spectators only two values were checked, water's binding among O on Ru and CO's barrier to burning among O on Rh (with 0.44 of a layer, against the measured 0.5), and the mean absolute error was 0.18 eV (20% of the mean size) in rev-vdW-DF2, 0.33 (37%) in r²SCAN+rVV10, 0.18 (21%) in optB88-vdW and 0.27 (30%) in RPBE. These are too few for a pass.", "A lower arrangement may exist. A fragment that is no step's reactant has seldom had such a start.", "Of 161 random states and tops on covered faces, a search twice as long from another seed found one lower by over 0.1 eV for 29 (18%), by 1.12 eV at most, and only a higher one for 25. It found one for 1 of the 2 that had none.", "In 14 random cases with no spin in the narrower cells, VASP's r²SCAN+rVV10 gave the saddles' heights over their two ends within 0.008 eV of this program's on average (1.0% of their mean size), and 0.04 eV at worst."], "search": "The learned potential PET-MAD relaxed 56 starts, and then 32 changes to the lowest. Some were set aside, as it broke up (38 starts); it bonded to a spectator (14 starts). Another learned potential relaxed the lowest again. DFT relaxed 3 of the proposed structures.", "reaction": "2 CH4(g) + HI(g) → CH3CHI* + 2.5 H2(g)", "its_energy_eV": {"covered": {"rev-vdW-DF2": 1.27, "r²SCAN+rVV10": 1.34, "optB88-vdW": 1.17, "RPBE": 3.01, "range": "1.84 eV, 108% of their mean size (0.17 eV without RPBE)", "signs": "agree"}}, "in_rev-vdW-DF2": {"bonded": "C to 1 Ir; I to 1 Ir", "bonds_to_the_slab_Å": {"C5–Ir(s)": [2.06], "I7–Ir(s)": [2.68]}, "own_bonds_Å": {"C1–H2": 1.1, "C1–H3": 1.1, "C1–H4": 1.11, "C1–C5": 1.51, "C5–H6": 1.09, "C5–I7": 2.27}, "bader_charge_e": 0.01, "bader_charges_e": {"C1": 0.02, "H2": 0.01, "H3": -0.0, "H4": 0.02, "C5": -0.23, "H6": 0.03, "I7": 0.17}, "work_function_eV": {"the_layer_alone": 4.37, "with_it": 4.46}, "wavenumbers_cm-1": "54 88 114 127 208 241 285 410 477 920 966 1022 1034 1208 1336 1406 1417 2901 2951 2996 3014", "to_the_nearest_spectators_Å": ["H6–I(l) 2.60", "I7–I(l) 3.46", "I7–I(l) 3.68"], "structure_Å": "C1 0.00 0.00 3.01; H2 -1.05 -0.13 2.73; H3 0.05 0.23 4.09; H4 0.51 -0.97 2.85; C5 0.71 1.04 2.18; H6 1.72 1.22 2.56; I7 -0.09 3.11 2.64; Ir(s) 0.70 0.99 0.12; Ir(s) -0.63 3.39 0.03; I(l) 3.87 -0.22 2.29; I(l) -2.33 5.74 2.76; I(l) -3.48 1.74 2.23"}, "notes": ["On the clean face it relaxed to CH3CH* + I*."], "doubts": ["Some of these results are doubtful; see the notes after them."], "notes_on_the_results": {"doubts": ["In rev-vdW-DF2 1 of 3 starts of CH3CHI* didn't stay as they were. The lowest of those became CH3CH* + I*, 0.44 eV below the given state, which may be short-lived."]}, "run_times": ["a search for a fragment's layers with the learned potential PET-MAD (106 atoms): 1,643 s on 16 vCPUs (AMD EPYC).", "anneals by molecular dynamics, and relaxations with a learned potential, and not DFT (101 atoms): 94 s on one shared H100.", "relaxations with a learned potential, and not DFT, 2 runs (101 to 108 atoms): 1 to 2 s each on one shared H100.", "rev-vdW-DF2 relaxation of a slab in our DFT code, 7 runs (101 to 108 atoms): 98 to 630 s each on 16 vCPUs (AMD EPYC, Intel Xeon).", "rev-vdW-DF2 single point on a slab in our DFT code, with a search for lower electronic states, 3 runs (101 to 108 atoms): 50 to 578 s each on 16 vCPUs (AMD EPYC).", "a search for a fragment's poses with the learned potential PET-MAD (103 atoms): 550 s on 16 vCPUs (AMD EPYC).", "a search for a fragment's poses among spectators with the learned potential PET-MAD (108 atoms): 328 s on 16 vCPUs (Intel Xeon).", "r²SCAN+rVV10 single point on a slab in our DFT code, with a search for lower electronic states, 2 runs (101 to 108 atoms): 342 s each on 16 vCPUs (AMD EPYC).", "optB88-vdW single point on a slab in our DFT code, with a search for lower electronic states, 2 runs (101 to 108 atoms): 90 to 115 s each on 16 vCPUs (AMD EPYC, Intel Xeon).", "RPBE single point on a slab in our DFT code, with a search for lower electronic states, 2 runs (101 to 108 atoms): 75 to 89 s each on 16 vCPUs (AMD EPYC).", "rev-vdW-DF2 force constants of an adsorbate by finite differences in our DFT code, 2 runs (108 atoms): 604 to 823 s each on 16 vCPUs (AMD EPYC, Intel Xeon)."]}